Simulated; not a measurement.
{"formula": "Li3NpCl8", "space_group": "R-3m", "property": "Bader charges", "method": {"name": "r²SCAN+rVV10, with Bader's analysis of the density", "program": "our DFT code", "known_error": "In our tests on over 100 crystals, our DFT code's and VASP's mean charges of an element differed by 0.01 e in the median, and by about 0.3 e at most, in perchlorates, where our DFT code's match a calculation with all the electrons."}, "notes": ["Sites are numbered by element in the order of the structure's list, and are given only where an element's atoms differ by 0.05 e or more.", "A Bader charge is not an oxidation state: in a salt it's usually smaller, and in an alloy it also counts how the atoms share the space.", "Our own script averages the atoms' charges, and gives any maximum of the density on a bond between two like atoms of a non-metal or metalloid to those atoms.", "The values leave out spin–orbit coupling.", "The remaining notes are on the crystal's structure and ground state.", "A partly filled 5f shell has several states in r²SCAN, and a calculation can end in one that is up to 0.1 eV per atom above the lowest, with another gap and another ranking of the magnetic orders.", "The ground state's moments on neptunium are the spins alone, without the orbital moments that spin–orbit coupling brings. The real moments on neptunium, and their order, may be quite different, or they may vanish.", "r²SCAN puts the filled 5f levels of neptunium too high and the empty ones too low, so the real gap may be much wider than r²SCAN's, as it was by 1.5 to 2 eV in our tests of three dioxides.", "r²SCAN+rVV10 can choose the wrong magnetic order, or give one to a crystal that really has none."], "caution": "The crystal's structure or ground state is in some doubt; see the notes after the results.", "values": {"mean_charges_e": {"Li": 0.91, "Np": 2.37, "Cl": -0.64}, "charges_of_unlike_sites_e": {"Cl1": -0.86, "Cl2": -0.56}, "mean_basin_volumes_Å3": {"Li": 3.7, "Np": 16.8, "Cl": 31.4}}, "structure": {"cell": {"a": 7.499, "c": 17.262}, "sites": [["Li", "9d", 0.5, 0, 0.5], ["Np", "3b", 0, 0, 0.5], ["Cl", "6c", 0, 0, 0.2282], ["Cl", "18h", 0.157, 0.843, 0.5858]], "relaxed_in": "r²SCAN+rVV10", "starting_structure": "a calculated one from the Alexandria database"}, "ground_state": {"method": "r²SCAN+rVV10", "program": "our DFT code", "energy_above_hull_meV_per_atom": null, "magnetic_order": "ferromagnetic", "kind_of_order_is_decided_in_this_method": false}, "notes_on_the_results": {"notes": ["The remaining notes are on the crystal's structure and ground state.", "The magnetic order is undecided, since the lowest states are too close to rank with confidence. The spins lie 7.2 Å or more apart and hardly couple, so they would be paramagnetic at all but the lowest temperatures.", "The gap depends on the order: in r²SCAN+rVV10 and on the same k-points, another state, with opposed spins and no net moment, has a gap that is 0.09 eV wider.", "The f electrons can settle in several states here, and a plain start needn't reach the lowest. So after a first relaxation and search of the magnetic orders, our DFT code searched for it, on coarse settings and with no symmetry imposed. The r²SCAN+rVV10 structure and order were then found again, starting from that search's orbitals, which have less symmetry than the structure that is given, as the final ones may. A lower state may still exist, as in a larger cell. The crystal isn't compared with competing phases, since their orbitals weren't searched in that way. The ground state wasn't run with spin–orbit coupling."]}, "run_times": {"this_property": ["Our DFT code, r²SCAN+rVV10 single point with Bader charges (12 atoms, 144 k-points, spin-polarised): 5.5 min on 4 vCPUs (Intel Xeon)."]}}